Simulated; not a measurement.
{"formula": "Sm2EuBeO5", "space_group": "P2_1/c", "property": "band gap and magnetic moments under pressure", "method": {"name": "r²SCAN, from cells of slightly less and more volume with the shape and atoms relaxed, at 0 K", "program": "our DFT code", "known_error": "In our tests of r²SCAN on nine mostly stiff crystals without moments, the gap's dE/d ln V was on average 1.0 eV from the measured one and its dE/dP 7 meV per GPa, though a soft crystal's error per GPa can be many times that, and those tests say nothing of a magnet's slopes; none of those tests used our PAW files with 4f in the core."}, "notes": ["With 4f held in the core, the band edges are those of the other electrons, and the real crystal may have a 4f level between them.", "The remaining notes are on the crystal's structure and ground state.", "Sm is calculated as trivalent, with its 4f electrons held in the core, so their moment and levels are left out. Its PAW file is pslibrary's, regenerated with an added f projector that was set by agreement with VASP.", "r²SCAN can make the volume of a compound of divalent Eu 5% too small. Sm's empty 4f level may really lie below the conduction band, and narrow the gap.", "r²SCAN puts europium's filled 4f states too high, so the real gap may be much wider than r²SCAN's.", "r²SCAN can choose the wrong magnetic order, or give one to a crystal that really has none."], "caution": "Some of these results are doubtful; see the notes after them.", "structure": {"cell": {"a": 7.189, "b": 6.499, "c": 9.44, "beta": 90.3}, "sites": [["Sm", "4e", 0.0233, 0.083, 0.1752], ["Sm", "4e", 0.2507, 0.5963, 0.0236], ["Eu", "4e", 0.4791, 0.0813, 0.1722], ["Be", "4e", 0.2462, 0.1919, 0.9], ["O", "4e", 0.0576, 0.1848, 0.4325], ["O", "4e", 0.2271, 0.6665, 0.7776], ["O", "4e", 0.2322, 0.133, 0.7258], ["O", "4e", 0.2326, 0.5223, 0.4901], ["O", "4e", 0.4394, 0.1937, 0.4334]], "relaxed_in": "r²SCAN", "starting_structure": "a measured one from the Crystallography Open Database"}, "values": {"gap_slope_with_pressure_meV_per_GPa": -3.2, "gap_slope_with_log_volume_eV": 0.48, "least_direct_gap_slope_with_log_volume_eV": 0.45, "log_moment_slope_with_log_volume": 0.01, "hydrostatic_bulk_modulus_GPa": 151}, "ground_state": {"method": "r²SCAN", "program": "our DFT code", "energy_above_hull_meV_per_atom": 0, "band_gap_eV": 0.77, "magnetic_order_without_the_4f_moments_of_Sm": "ferromagnetic", "kind_of_order_is_decided_in_this_method": false}, "notes_on_the_results": {"notes": ["With 2% less and more volume (steps of 0.02 in ln V), and the shape and atoms relaxed, in the same magnetic order, the pressure changes by +3.17 and −2.86 GPa, which is a bulk modulus of 151 GPa. Each 1% of volume changes a by 0.17%, b by 0.42% and c by 0.41%, and the angles too.", "The r²SCAN gap changes by −9 meV when squeezed and by +10 meV when stretched, so dE/d ln V is 0.48 eV and dE/dP is −3.2 meV per GPa.", "The least direct gap changes by −8 meV when squeezed and by +10 meV when stretched, so its dE/d ln V is 0.45 eV and its dE/dP is −3.0 meV per GPa.", "The integral of the spin density's size, which is 0.79 μB per atom, changes by −0.03% when squeezed and by +0.03% when stretched, so d ln m/d ln V is 0.01. The net moment doesn't change.", "A slope of under 1 eV in the volume is within the method's error, so even its sign is unsure.", "The remaining notes are on the crystal's structure and ground state.", "The magnetic order is undecided, since the lowest states are too close to rank with confidence.", "The gap depends on the order: in r²SCAN and on the same k-points, another state, with opposed spins and no net moment, has a gap that is 0.11 eV wider."]}, "run_times": {"this_property": ["Our DFT code, r²SCAN relaxation in a fixed cell, 7 runs (36 atoms, 96 k-points, spin-polarised): from 39 s (2 steps) to 3.5 min (4 steps) on 16 vCPUs, summing to 15 min.", "Our DFT code, r²SCAN single point with band energies, 3 runs (36 atoms, 96 k-points, bands at 36 k-points, spin-polarised): 37 to 73 s each on 16 vCPUs, summing to 2.5 min.", "Together these used 4.6 vCPU-hours."]}}